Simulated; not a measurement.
{"title": "The resistivity that dilute O adds to ZrSi", "method": "Plane-wave PAW DFT in our DFT code, at 570 eV with a Fermi–Dirac smearing of 0.1 eV. In a small cell of 64 sites, r²SCAN relaxed each defect from one or more shaken starts with no symmetry, and the lowest end was searched for lower electronic and magnetic states in each functional but LAK, which is run without spin, and only where r²SCAN finds no moment. A moment that gains under 0.01 eV is dropped. That form, and up to two within 0.2 eV of it, were then relaxed with their symmetry held in a large cell of 192 sites at the crystal's own lattice, which chose between them. The resistivity is that of a lone defect in the infinite metal, to all orders in the large cell's self-consistent potential (on 3×3×3 k-points), and is averaged over its equivalent sites and orientations. One at.% is one defect for each 100 of the crystal's atoms. At the Zr site, a separate search in that small cell began with the guest in holes beside the empty site, or in the place of an unlike neighbour that had moved onto it. A few of its lowest new ends were further starts, and were ranked in the large cell too. One is taken if it's lower by about 0.02 eV or more. PBEsol, RPBE and LAK take the same structure, scaled to their own volume of the crystal. It's the cold, dilute limit, with no phonons, clusters or Kondo effect, and with no spin–orbit coupling unless that is named.", "our tests": "In our r²SCAN tests on about ten symmetric defects in six good metals, a denser mesh or a smearing of 0.04 eV changed the resistivity by at most 2%, and a cell of half the size by at most 4% (or 5% for one very weak scatterer). On 28 impurities' places, about twice as many fresh starts of the same kinds found nothing lower by more than about 0.01 eV, but other kinds of start often did. The functionals' spread is no bound on the error. Every guest between the sites also had a separate search, which began with it in a host atom's place. That found a lower form for about one in twelve, all in compounds, and their records give that form or tell of it. About half of all the guests between the sites also had a wider search in VASP, which led to a form lower than ours for about 4% of them, so some of the rest probably have one too. Where H, B, C, N, O, F, P, S, Cl or Ar stands for a host atom, it was also searched from farther off that site. That found a lower form or pair at about one site in five, as their records say. Other guests had that search only in a few roomy hosts. About 600 of the searched sites also had a wider search in VASP, which led to a still lower form or pair at about 4% of them, so some of the rest probably have one too.", "lab check": "This method passed its lab check on elemental metals. The main method differed from the measured residual resistivities of 67 solutes and vacancies, in 12 elemental metals, by 30% on average, where our limit for passing is 35%. The 6 vacancies were off by a factor of 1.6 on average (5 too high), and the 12 solutes in cobalt by a factor of 1.6 on average (11 too low). The worst was a magnetic solute, too low by a factor of 4.9 in r²SCAN, but within a quarter in three other functionals. The main method differed from 6 less certain values, among them Ru's only two, by a factor of 2.3 on average. We found no measurement for Rh, Ir or a compound.", "host": {"formula": "ZrSi", "structure": "CrB type", "space group": "Cmcm (63)", "a, b and c in r²SCAN, Å": [3.769, 9.945, 3.76]}, "defects": [{"defect": "O between the sites", "the added resistivity in the dilute limit, in µΩ·cm per at.%, as a mean over directions": {"r²SCAN": 22.2, "PBEsol": 22.1, "RPBE": 22.4, "LAK": 22.1}, "the methods' range, as % of their mean": 1, "that resistivity along each axis, in r²SCAN": {"a": 28.0, "b": 20.4, "c": 18.2}, "that resistivity from the small cell, in r²SCAN": {"relaxed": 22.1}, "the relaxed defect, in r²SCAN": {"nearest atoms' distances from it, Å (and those of their sites in the perfect crystal)": ["4 Zr at 2.14 (2.15)"], "largest move of a host atom, Å": 0.17, "swelling of the crystal at a fixed number of sites, Å³, from the stress": 8.4, "Bader charge, e": -1.38, "host atoms' median Bader charges, e": {"Zr": 1.33, "Si": -1.33}}, "search": {"starts": 7, "of which ended in this form": 4, "next lowest ends, in r²SCAN": [{"eV higher, in the small cell": 1.07, "nearest atoms": {"Si": 1}, "shortest distance, Å": 1.68}, {"eV higher, in the small cell": 1.74, "nearest atoms": {"Si": 2, "Zr": 2}, "shortest distance, Å": 1.72}]}}, {"defect": "O bound to a vacancy on the Zr site", "the added resistivity in the dilute limit, in µΩ·cm per at.%, as a mean over directions": {"r²SCAN": 72.2, "PBEsol": 68.1, "RPBE": 71.2, "LAK": 73.4}, "the methods' range, as % of their mean": 7, "that resistivity along each axis, in r²SCAN": {"a": 87.8, "b": 74.8, "c": 54.1}, "that resistivity from the small cell, in r²SCAN": {"relaxed": 73.9, "with the host's atoms left on their sites": 75.8}, "the relaxed defect, in r²SCAN": {"nearest atoms' distances from it, Å (and those of their sites in the perfect crystal)": ["1 Si at 1.79 (1.93)", "1 Zr at 2.15 (2.12)", "1 Zr at 2.20 (2.16)"], "largest move of a host atom, Å": 0.23, "distance from the site's middle, Å": 1.87, "swelling of the crystal at a fixed number of sites, Å³, from the stress": 1.8, "Bader charge, e": -1.5, "host atoms' median Bader charges, e": {"Zr": 1.33, "Si": -1.33}}, "search": {"starts": 12, "of which ended in this form": 1, "next lowest ends, in r²SCAN": [{"eV higher, in the large cell": 0.04, "nearest atoms": {"Zr": 3, "Si": 2}, "shortest distance, Å": 2.13}, {"eV higher, in the small cell": 0.31, "nearest atoms": {"Si": 1}, "shortest distance, Å": 1.69}, {"eV higher, in the small cell": 0.34, "nearest atoms": {"Si": 1, "Zr": 1}, "shortest distance, Å": 1.78}]}}, {"defect": "O bound to a vacancy on the Si site", "the added resistivity in the dilute limit, in µΩ·cm per at.%, as a mean over directions": {"r²SCAN": 31.2, "PBEsol": 29.0, "RPBE": 30.4, "LAK": 33.4}, "the methods' range, as % of their mean": 14, "that resistivity along each axis, in r²SCAN": {"a": 36.0, "b": 34.1, "c": 23.5}, "that resistivity from the small cell, in r²SCAN": {"relaxed": 31.3, "with the host's atoms left on their sites": 30.8}, "the relaxed defect, in r²SCAN": {"nearest atoms' distances from it, Å (and those of their sites in the perfect crystal)": ["1 Zr at 2.02 (1.87)", "4 Zr at 2.47 (2.67)"], "largest move of a host atom, Å": 0.2, "distance from the site's middle, Å": 0.88, "swelling of the crystal at a fixed number of sites, Å³, from the stress": -3.5, "Bader charge, e": -1.38, "host atoms' median Bader charges, e": {"Zr": 1.33, "Si": -1.33}}, "search": {"starts": 7, "of which ended in this form": 6, "next lowest ends, in r²SCAN": [{"eV higher, in the small cell": 1.66, "nearest atoms": {"Si": 1}, "shortest distance, Å": 1.72}]}}], "where it sits": {"about": "Each place's energy over the lowest one's, in eV, with any host atom that it replaces returned to the crystal. Vibrations are left out, and this doesn't say how much dissolves. The energies depend on the host's chemical potentials, and are given at the two outer bounds, where one of its own point defects costs nothing. A compound that forms a second phase first can stop an eV or more short of either. A functional is left out if those defects lack it, or if in it they would form by themselves. A place that is lowest at both bounds is lowest at any composition, and otherwise these don't settle it.", "at the bound that is rich in Zr": {"between the sites": {"r²SCAN": 2.17, "PBEsol": 2.15, "RPBE": 2.05}, "bound to a vacancy on the Zr site": {"r²SCAN": 6.42, "PBEsol": 6.68, "RPBE": 5.89}, "bound to a vacancy on the Si site": {"r²SCAN": 0.0, "PBEsol": 0.0, "RPBE": 0.0}}, "at the bound that is rich in Si": {"between the sites": {"r²SCAN": 0.0, "PBEsol": 0.0, "RPBE": 0.0}, "bound to a vacancy on the Zr site": {"r²SCAN": 0.36, "PBEsol": 0.65, "RPBE": 0.34}, "bound to a vacancy on the Si site": {"r²SCAN": 1.73, "PBEsol": 1.74, "RPBE": 1.46}}, "halfway between those": {"between the sites": {"r²SCAN": 0.22, "PBEsol": 0.2, "RPBE": 0.29}, "bound to a vacancy on the Zr site": {"r²SCAN": 2.53, "PBEsol": 2.79, "RPBE": 2.38}, "bound to a vacancy on the Si site": {"r²SCAN": 0.0, "PBEsol": 0.0, "RPBE": 0.0}}}, "series": ["The resistivity of O between the sites in conductors for wiring", "The resistivity of foreign atoms between the sites of ZrSi", "The resistivity of O in place of an atom in conductors for wiring", "The resistivity of foreign atoms on the Zr site of ZrSi", "The resistivity of foreign atoms on the Si site of ZrSi"], "structures, in r²SCAN": {"crystal": {"primitive vectors, Å": [[0.0, 0.0, -3.7602], [-3.7694, 0.0, 0.0], [-1.8847, 4.9725, 0.0]], "atoms, Å": ["Zr -1.8847 3.5296 -0.9401", "Zr -3.7694 1.4429 -2.8202", "Si -1.8847 0.7749 -0.9401", "Si -3.7694 4.1976 -2.8202"], "supercell, in primitive vectors": [[0, -4, 0], [3, 1, 2], [-3, 1, 2]]}, "O between the sites": {"place in the crystal, Å": [-3.769, 2.486, -0.94], "nearest atoms, from there": ["O 0 0 0", "Zr -1.876 1.031 0", "Zr 1.876 1.031 0", "Zr 0 -1.044 -1.868", "Zr 0 -1.044 1.868", "Si 0 1.853 -1.958", "Si 0 1.853 1.958", "Si -1.978 -1.857 0", "Si 1.978 -1.857 0", "Si 0 3.294 0", "Zr 0 -3.929 0", "Si 1.9 -3.303 1.902", "Si -1.9 -3.303 1.902", "Si 1.9 -3.303 -1.902", "Si -1.9 -3.303 -1.902", "Zr -1.881 1.046 -3.757", "Zr 1.881 1.046 -3.757", "Zr -1.881 1.046 3.757", "Zr 1.881 1.046 3.757", "Zr -3.764 -1.046 -1.882", "Zr 3.764 -1.046 -1.882", "Zr -3.764 -1.046 1.882", "Zr 3.764 -1.046 1.882"]}, "O bound to a vacancy on the Zr site": {"place in the crystal, Å": [-1.885, 3.53, -0.94], "nearest atoms, from there": ["O 1.731 -0.57 0.409", "Si 1.712 0.63 1.736", "Si -1.798 0.631 1.817", "Si -1.805 0.648 -1.826", "Si 1.854 0.774 -1.921", "Si -0.078 -2.821 0.011", "Si -1.87 2.21 -0.005", "Si 1.873 2.314 -0.032", "Zr 1.864 -2.026 -1.784", "Zr -1.894 -2.096 -1.879", "Zr -1.9 -2.109 1.887", "Zr 1.895 -2.133 1.875", "Zr 0.007 2.869 1.867", "Zr -0.006 2.9 -1.895", "Zr 0.001 0.02 -3.758", "Zr 0.006 0.014 3.763", "Zr -3.788 0.002 0.002", "Zr 3.815 -0.007 -0.009", "Si 0.015 -2.729 -3.724", "Si 0 -2.744 3.751", "Si -3.771 -2.741 0.002", "Si -0.012 -4.325 -1.868", "Si -1.893 2.192 3.735", "Si -0.017 -4.34 1.885", "Si -1.9 2.196 -3.743", "Si 1.889 2.213 3.749", "Si 3.831 -2.822 0.004"]}, "O bound to a vacancy on the Si site": {"place in the crystal, Å": [-1.885, 0.775, -0.94], "nearest atoms, from there": ["O 0 0.881 0", "Si 0 -1.573 1.823", "Si 0 -1.573 -1.823", "Zr 1.737 0.658 -1.747", "Zr -1.737 0.658 -1.747", "Zr 1.737 0.658 1.747", "Zr -1.737 0.658 1.747", "Zr 0 2.904 0", "Zr 1.894 -2.28 0", "Zr -1.894 -2.28 0", "Si -3.719 0.001 0", "Si 3.719 0.001 0", "Si 0 -0.029 -3.725", "Si 0 -0.029 3.725", "Si 1.885 3.434 -1.877", "Si -1.885 3.434 -1.877", "Si 1.885 3.434 1.877", "Si -1.885 3.434 1.877", "Si -3.75 -1.553 1.875", "Si 3.75 -1.553 1.875", "Si -3.75 -1.553 -1.875", "Si 3.75 -1.553 -1.875", "Zr 0 2.753 -3.751", "Zr 0 2.753 3.751", "Zr -3.767 2.761 0", "Zr 3.767 2.761 0"]}}, "run_times": ["r²SCAN relaxation of the perfect crystal in our DFT code (4 atoms): 30 s on 8 vCPUs (AMD EPYC).", "r²SCAN relaxations from several starts, without symmetry, in our DFT code, 4 runs (64 to 65 atoms): 232 to 1,815 s each on 16 vCPUs (AMD EPYC, AMD EPYC 9755, Intel Xeon).", "r²SCAN search for lower electronic states in our DFT code, 3 runs (64 to 65 atoms): 645 to 802 s each on 16 vCPUs (Intel Xeon, Intel Xeon 6975P-C).", "PBEsol stresses of the perfect crystal, for its volume, in our DFT code (4 atoms): 48 s on 8 vCPUs (AMD EPYC).", "PBEsol search for lower electronic states in our DFT code, 3 runs (64 to 65 atoms): 182 to 430 s each on 16 vCPUs (AMD EPYC, Intel Xeon 6975P-C).", "RPBE stresses of the perfect crystal, for its volume, in our DFT code (4 atoms): 43 s on 8 vCPUs (AMD EPYC).", "RPBE search for lower electronic states in our DFT code, 3 runs (64 to 65 atoms): 268 to 443 s each on 16 vCPUs (AMD EPYC 9755, Intel Xeon, Intel Xeon 6975P-C).", "r²SCAN relaxation in our DFT code, 3 runs (192 to 193 atoms): 244 to 717 s each on 16 vCPUs (AMD EPYC, Intel Xeon Platinum 8488C).", "r²SCAN residual resistivity in our DFT code, 8 runs (64 to 193 atoms): 114 to 1,449 s each on 16 vCPUs (AMD EPYC, AMD EPYC 9755, Intel Xeon, Intel Xeon 6975P-C).", "PBEsol residual resistivity in our DFT code (193 atoms): 522 s on 16 vCPUs (Intel Xeon).", "RPBE residual resistivity in our DFT code, 3 runs (192 to 193 atoms): 575 to 1,460 s each on 16 vCPUs (Intel Xeon).", "LAK stresses of the perfect crystal, for its volume, in our DFT code (4 atoms): 58 s on 8 vCPUs (Intel Xeon).", "LAK residual resistivity in our DFT code, 2 runs (192 to 193 atoms): 580 to 647 s each on 16 vCPUs (Intel Xeon, Intel Xeon 6975P-C).", "r²SCAN single point on the perfect supercell in our DFT code, 2 runs (64 to 192 atoms): 29 to 77 s each on 16 vCPUs (AMD EPYC, Intel Xeon 6975P-C).", "PBEsol single point on the perfect supercell in our DFT code (192 atoms): 50 s on 16 vCPUs (Intel Xeon 6975P-C).", "RPBE single point on the perfect supercell in our DFT code (192 atoms): 84 s on 16 vCPUs (Intel Xeon).", "r²SCAN stresses of the perfect crystal, for its volume, in our DFT code (4 atoms): 56 s on 8 vCPUs (Intel Xeon).", "r²SCAN relaxation in our DFT code, in which at least one calculation stopped for want of memory: 266 s on 16 vCPUs (Intel Xeon).", "r²SCAN relaxation in our DFT code (192 atoms): 37 s on one H100.", "PBEsol residual resistivity in our DFT code, in which at least one calculation stopped for want of memory, 2 runs: 428 to 1,087 s each on 16 vCPUs (Intel Xeon, Intel Xeon Platinum 8124M).", "PBEsol residual resistivity in our DFT code, 2 runs (192 atoms): 28 to 29 s each on one H100.", "LAK residual resistivity in our DFT code, in which at least one calculation stopped for want of memory: 1,052 s on 16 vCPUs (Intel Xeon).", "LAK residual resistivity in our DFT code (192 atoms): 42 s on one H100."]}